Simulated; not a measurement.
{"material": "amorphous Nd₂O₃ on 3C-SiC", "family": "amorphous insulators on silicon, germanium and other cubic channels", "design": {"channel": "3C-SiC", "host": "Nd", "guest": null, "share": 0.4, "nitrogen": 0}, "what": "one periodic stack of amorphous Nd₂O₃ and 3C-SiC(001), with two interfaces", "formula": "Nd30C60O65Si70", "method": "A stack is periodic, with two abrupt interfaces on 3C-SiC(001), and has no native oxide, interlayer, hydrogen or fixed charge. Both of the channel's faces end in Si. The insulator has just enough extra anions to take the electrons of the faces' cut bonds. The insulator was melted and quenched between the faces by the learned potential PET-MAD, with every mass set to 25 u, under restraints that keep the channel whole, its back bonds free of anions, the anions apart and the film unpolarised. Then r²SCAN relaxed it for up to about eight steps at one k-point, with the channel's inner planes held, and lined up the two sides by the potentials at their atoms. The insulator's edges are medians over 6 cells of the glass alone, which PET-MAD quenched and r²SCAN relaxed. They are from PBE0 with 1/ε∞ of exact exchange, in one snapshot of PET-MAD's zero-point and 300 K vibrations. The channel's edges are HSE06's at r²SCAN's lattice, with the valence edge raised as spin–orbit coupling raises r²SCAN's. The code is our DFT code, but for the channel's lattice and spin–orbit shift and the glass's ε∞, which are VASP's.", "check_against_measurements": {"summary": "This method failed its check, against internal photoemission from one group on 12 channels and photoemission from seven groups on silicon. Between channels, a change in the insulator's conduction edge over the channel's valence edge was 0.68 eV off (root mean square), where 0.5 was allowed and predicting no change gives 0.70. A change of insulator was 0.69 eV off for electrons, against 0.64, and 0.87 for holes, against 0.92. Without silica, both were about twice as far off as predicting no change. Against internal photoemission, the conduction edges of insulators other than silica lay 0.5 eV too low on silicon, on average, and 0.5 eV too high on germanium. Barriers for holes were 0.7 eV too high on average, and Al₂O₃'s and HfO₂'s on silicon 0.9 to 2.3 eV too high. Nine of the alloy channels weren't compared, SiGe among them. The channel's gap, which the barrier for electrons subtracts, is unchecked, as are the density, the permittivity and the bonds.", "properties": {}}, "known_limit": "Where our DFT code holds a lanthanide's 4f shell in the core, it uses pslibrary's PAW files with an added f projector. That projector was set by agreement with VASP, so a repeat in VASP isn't wholly independent.", "caveats": ["The potential feels no long-range field, and it sets where the ions near the interface end up, and so the interface's dipole. Melting eight pairs again in r²SCAN moved their mean barriers by up to 0.7 eV, and the standard errors leave that out.", "A stack has a gap if r²SCAN gives it over 0.3 eV at its one k-point. The others are averaged in, and the mean is unsound if they are the majority.", "The learned potential treated Nd as La. DFT has Nd with its 4f shell in the core, so the edges leave out any 4f levels.", "By our own rule, a cell is partly crystallised if its cations' strongest Bragg peak is over half a perfect crystal's. Glassy ones have 0.15 to 0.4 of it, and some lie between.", "The hybrid's gaps of these glasses can miss those of real films by about 2 eV either way. Silica's is 9.9 eV against a measured 8.9 (Afanas'ev and Stesmans, 2000)."], "caution": "Some of these results are doubtful; see the notes after them.", "this_stack": {"electron_barrier_ev": 2.172, "hole_barrier_ev": 0.559, "r2scan_gap_at_one_k_point_ev": 2.372}, "mean_of_all_stacks": {"electron_barrier_ev": 2.502, "hole_barrier_ev": 0.229, "percent_with_a_gap": 100.0}, "partly_crystallised": false, "strongest_bragg_peak_of_the_cations": 0.442, "mean_atom_of_the_channel_faces": {"bonds_to_insulator_anions": 2.0, "bonds_to_insulator_cations": 0.0, "bonds_along_the_face": 0.0, "share_with_under_four_bonds": 0.0}, "largest_force_left_ev_angstrom": 0.196, "quench_ps": 14.1, "structure_from_learned_potential": {"lattice_angstrom": [[8.708, 4.354, 0.0], [-4.354, 8.708, 0.0], [0.0, 0.0, 31.698]], "sites_fractional": [["Si", 0.0317, 0.0049, 0.4177], ["Si", 0.3125, 0.1033, 0.4069], ["Si", 0.206, 0.3943, 0.4123], ["Si", 0.4923, 0.4926, 0.411], ["Si", 0.39, 0.7956, 0.4073], ["Si", 0.6689, 0.8972, 0.4156], ["Si", 0.5871, 0.1964, 0.4061], ["Si", 0.8667, 0.2982, 0.4164], ["Si", 0.8246, 0.6179, 0.4156], ["Si", 0.1135, 0.7025, 0.4075], ["C", 0.2524, 0.2511, 0.3758], ["C", 0.3508, 0.9495, 0.3749], ["C", 0.454, 0.6473, 0.3767], ["C", 0.5453, 0.3499, 0.3753], ["C", 0.644, 0.0444, 0.377], ["C", 0.7515, 0.7568, 0.3809], ["C", 0.8434, 0.4541, 0.3813], ["C", 0.9497, 0.1512, 0.3838], ["C", 0.0548, 0.8569, 0.3783], ["C", 0.1475, 0.5444, 0.3771], ["Si", 0.0971, 0.2009, 0.3442], ["Si", 0.1997, 0.902, 0.3418], ["Si", 0.3002, 0.5969, 0.3425], ["Si", 0.3983, 0.3008, 0.3411], ["Si", 0.4997, 0.9981, 0.3412], ["Si", 0.6039, 0.7005, 0.3436], ["Si", 0.6989, 0.4027, 0.3433], ["Si", 0.8006, 0.0972, 0.3449], ["Si", 0.9004, 0.8049, 0.3444], ["Si", 0.9963, 0.4983, 0.3438], ["C", 0.15, 0.05, 0.3091], ["C", 0.45, 0.15, 0.3091], ["C", 0.35, 0.45, 0.3091], ["C", 0.65, 0.55, 0.3091], ["C", 0.55, 0.85, 0.3091], ["C", 0.85, 0.95, 0.3091], ["C", 0.75, 0.25, 0.3091], ["C", 0.05, 0.35, 0.3091], ["C", 0.95, 0.65, 0.3091], ["C", 0.25, 0.75, 0.3091], ["Si", 0.0, 0.0, 0.2747], ["Si", 0.3, 0.1, 0.2747], ["Si", 0.2, 0.4, 0.2747], ["Si", 0.5, 0.5, 0.2747], ["Si", 0.4, 0.8, 0.2747], ["Si", 0.7, 0.9, 0.2747], ["Si", 0.6, 0.2, 0.2747], ["Si", 0.9, 0.3, 0.2747], ["Si", 0.8, 0.6, 0.2747], ["Si", 0.1, 0.7, 0.2747], ["C", 0.25, 0.25, 0.2404], ["C", 0.35, 0.95, 0.2404], ["C", 0.45, 0.65, 0.2404], ["C", 0.55, 0.35, 0.2404], ["C", 0.65, 0.05, 0.2404], ["C", 0.75, 0.75, 0.2404], ["C", 0.85, 0.45, 0.2404], ["C", 0.95, 0.15, 0.2404], ["C", 0.05, 0.85, 0.2404], ["C", 0.15, 0.55, 0.2404], ["Si", 0.1, 0.2, 0.206], ["Si", 0.2, 0.9, 0.206], ["Si", 0.3, 0.6, 0.206], ["Si", 0.4, 0.3, 0.206], ["Si", 0.5, 1.0, 0.206], ["Si", 0.6, 0.7, 0.206], ["Si", 0.7, 0.4, 0.206], ["Si", 0.8, 0.1, 0.206], ["Si", 0.9, 0.8, 0.206], ["Si", 1.0, 0.5, 0.206], ["C", 0.15, 0.05, 0.1717], ["C", 0.45, 0.15, 0.1717], ["C", 0.35, 0.45, 0.1717], ["C", 0.65, 0.55, 0.1717], ["C", 0.55, 0.85, 0.1717], ["C", 0.85, 0.95, 0.1717], ["C", 0.75, 0.25, 0.1717], ["C", 0.05, 0.35, 0.1717], ["C", 0.95, 0.65, 0.1717], ["C", 0.25, 0.75, 0.1717], ["Si", 0.0, 0.0, 0.1374], ["Si", 0.3, 0.1, 0.1374], ["Si", 0.2, 0.4, 0.1374], ["Si", 0.5, 0.5, 0.1374], ["Si", 0.4, 0.8, 0.1374], ["Si", 0.7, 0.9, 0.1374], ["Si", 0.6, 0.2, 0.1374], ["Si", 0.9, 0.3, 0.1374], ["Si", 0.8, 0.6, 0.1374], ["Si", 0.1, 0.7, 0.1374], ["C", 0.25, 0.25, 0.103], ["C", 0.35, 0.95, 0.103], ["C", 0.45, 0.65, 0.103], ["C", 0.55, 0.35, 0.103], ["C", 0.65, 0.05, 0.103], ["C", 0.75, 0.75, 0.103], ["C", 0.85, 0.45, 0.103], ["C", 0.95, 0.15, 0.103], ["C", 0.05, 0.85, 0.103], ["C", 0.15, 0.55, 0.103], ["Si", 0.0947, 0.1996, 0.0678], ["Si", 0.2001, 0.9004, 0.0696], ["Si", 0.3049, 0.6005, 0.0681], ["Si", 0.4015, 0.3019, 0.0692], ["Si", 0.4985, 0.9983, 0.0692], ["Si", 0.5949, 0.6999, 0.0677], ["Si", 0.7003, 0.4003, 0.0692], ["Si", 0.8045, 0.1009, 0.0679], ["Si", 0.9007, 0.8011, 0.0697], ["Si", 0.9982, 0.4973, 0.0693], ["C", 0.147, 0.0482, 0.034], ["C", 0.4506, 0.1502, 0.0358], ["C", 0.356, 0.4507, 0.0315], ["C", 0.6486, 0.5493, 0.0338], ["C", 0.5421, 0.8503, 0.0312], ["C", 0.8555, 0.9483, 0.0324], ["C", 0.7526, 0.2524, 0.0335], ["C", 0.043, 0.3495, 0.0311], ["C", 0.9483, 0.6494, 0.0365], ["C", 0.2529, 0.7523, 0.0346], ["Si", 0.0145, 0.9704, 0.9967], ["Si", 0.2956, 0.1156, 0.0039], ["Si", 0.1995, 0.3999, 0.0013], ["Si", 0.5174, 0.4777, 0.9958], ["Si", 0.3799, 0.8276, 0.9947], ["Si", 0.6993, 0.8998, 0.0018], ["Si", 0.6051, 0.1861, 0.0029], ["Si", 0.8819, 0.3256, 0.9941], ["Si", 0.7955, 0.616, 0.0025], ["Si", 0.1042, 0.6841, 0.0058], ["O", 0.9152, 0.3514, 0.4616], ["Nd", 0.5121, 0.0716, 0.8393], ["Nd", 0.3529, 0.4421, 0.5095], ["O", 0.0544, 0.7011, 0.5455], ["O", 0.0174, 0.218, 0.8632], ["O", 0.7573, 0.6908, 0.753], ["O", 0.6709, 0.8387, 0.6417], ["O", 0.0115, 0.045, 0.9523], ["O", 0.8752, 0.0727, 0.7283], ["Nd", 0.1684, 0.7093, 0.9021], ["O", 0.8796, 0.3119, 0.5516], ["O", 0.1503, 0.5463, 0.9763], ["Nd", 0.8193, 0.0476, 0.8977], ["Nd", 0.6186, 0.3428, 0.6172], ["Nd", 0.6019, 0.072, 0.5137], ["Nd", 0.3073, 0.6248, 0.6583], ["O", 0.096, 0.0415, 0.5657], ["Nd", 0.4991, 0.9989, 0.6547], ["O", 0.4138, 0.2232, 0.6459], ["O", 0.0443, 0.1134, 0.6564], ["O", 0.5223, 0.8403, 0.806], ["O", 0.3374, 0.8223, 0.6196], ["O", 0.1455, 0.6328, 0.8023], ["Nd", 0.6681, 0.4653, 0.7851], ["O", 0.458, 0.9463, 0.546], ["Nd", 0.518, 0.7341, 0.8878], ["O", 0.1498, 0.4475, 0.6396], ["O", 0.7535, 0.6332, 0.4609], ["Nd", 0.2018, 0.2246, 0.6136], ["O", 0.769, 0.0281, 0.8161], ["Nd", 0.7539, 0.6316, 0.6792], ["O", 0.5615, 0.4709, 0.456], ["Nd", 0.2911, 0.82, 0.7877], ["O", 0.6197, 0.9355, 0.8919], ["O", 0.7522, 0.9325, 0.5511], ["Nd", 0.0407, 0.1991, 0.5096], ["O", 0.8441, 0.4857, 0.9739], ["Nd", 0.3433, 0.2127, 0.7435], ["O", 0.0291, 0.8714, 0.7712], ["Nd", 0.8772, 0.7909, 0.5047], ["Nd", 0.4799, 0.383, 0.8956], ["O", 0.344, 0.2055, 0.8751], ["Nd", 0.8676, 0.9803, 0.6143], ["O", 0.2593, 0.0585, 0.7904], ["O", 0.5544, 0.3179, 0.975], ["Nd", 0.9297, 0.7104, 0.8154], ["O", 0.7276, 0.949, 0.4598], ["O", 0.6558, 0.0453, 0.9763], ["Nd", 0.2399, 0.846, 0.5523], ["Nd", 0.9962, 0.0972, 0.7961], ["O", 0.536, 0.5685, 0.6387], ["O", 0.7493, 0.758, 0.9754], ["O", 0.4948, 0.0288, 0.7249], ["O", 0.0074, 0.8932, 0.8676], ["O", 0.6654, 0.2338, 0.8758], ["O", 0.7201, 0.4087, 0.7168], ["Nd", 0.8408, 0.4059, 0.8876], ["O", 0.3387, 0.4763, 0.4299], ["O", 0.8835, 0.4429, 0.8104], ["O", 0.7019, 0.1326, 0.6346], ["O", 0.5439, 0.308, 0.5411], ["Nd", 0.6889, 0.9248, 0.757], ["O", 0.9802, 0.9732, 0.4647], ["O", 0.1062, 0.2843, 0.7533], ["O", 0.981, 0.6611, 0.4356], ["O", 0.179, 0.3482, 0.5505], ["O", 0.8323, 0.4448, 0.6387], ["O", 0.5259, 0.5518, 0.9512], ["O", 0.3187, 0.5448, 0.8726], ["O", 0.3122, 0.873, 0.8678], ["O", 0.2512, 0.7508, 0.4348], ["O", 0.0602, 0.813, 0.9757], ["Nd", 0.7312, 0.4331, 0.5062], ["O", 0.6476, 0.5414, 0.8618], ["Nd", 0.1798, 0.0616, 0.8962], ["O", 0.3878, 0.6376, 0.5438], ["O", 0.4508, 0.151, 0.4354], ["O", 0.0121, 0.5623, 0.8765], ["Nd", 0.148, 0.4196, 0.8271], ["Nd", 0.0652, 0.9066, 0.701], ["O", 0.7626, 0.6125, 0.5534], ["O", 0.1665, 0.3336, 0.4577], ["O", 0.7164, 0.2353, 0.4359], ["Nd", 0.9858, 0.5092, 0.5863], ["O", 0.2661, 0.7742, 0.7115], ["O", 0.4732, 0.3068, 0.7919], ["O", 0.3656, 0.7483, 0.9512], ["O", 0.8688, 0.2526, 0.9494], ["Nd", 0.5741, 0.7385, 0.5789], ["O", 0.2486, 0.2555, 0.9753], ["Nd", 0.9186, 0.2851, 0.6993], ["O", 0.1855, 0.0576, 0.436], ["O", 0.953, 0.7736, 0.6547], ["O", 0.3374, 0.9856, 0.9742], ["O", 0.5187, 0.8429, 0.4357]]}, "structure_after_r2scan": {"lattice_angstrom": [[8.708, 4.354, 0.0], [-4.354, 8.708, 0.0], [0.0, 0.0, 31.698]], "sites_fractional": [["Si", 0.0304, 0.0024, 0.4192], ["Si", 0.3122, 0.1024, 0.4077], ["Si", 0.2077, 0.3929, 0.4142], ["Si", 0.4923, 0.4917, 0.4128], ["Si", 0.391, 0.7954, 0.4077], ["Si", 0.6703, 0.8964, 0.4162], ["Si", 0.5877, 0.1962, 0.4072], ["Si", 0.8693, 0.2967, 0.4169], ["Si", 0.8248, 0.6165, 0.4166], ["Si", 0.1136, 0.7023, 0.4082], ["C", 0.2531, 0.2512, 0.3765], ["C", 0.3511, 0.9493, 0.3751], ["C", 0.4542, 0.646, 0.3773], ["C", 0.5452, 0.3499, 0.3761], ["C", 0.6443, 0.0445, 0.3774], ["C", 0.752, 0.7554, 0.3813], ["C", 0.8442, 0.4531, 0.3816], ["C", 0.9499, 0.1496, 0.3841], ["C", 0.0546, 0.8561, 0.3787], ["C", 0.1477, 0.5432, 0.3779], ["Si", 0.0976, 0.2004, 0.3449], ["Si", 0.1996, 0.9022, 0.3424], ["Si", 0.3006, 0.5957, 0.3433], ["Si", 0.3986, 0.3012, 0.3417], ["Si", 0.5001, 0.998, 0.3418], ["Si", 0.6038, 0.7002, 0.3443], ["Si", 0.6988, 0.4025, 0.344], ["Si", 0.8006, 0.0972, 0.3455], ["Si", 0.9007, 0.8043, 0.345], ["Si", 0.9966, 0.4983, 0.3444], ["C", 0.15, 0.05, 0.3091], ["C", 0.45, 0.15, 0.3091], ["C", 0.35, 0.45, 0.3091], ["C", 0.65, 0.55, 0.3091], ["C", 0.55, 0.85, 0.3091], ["C", 0.85, 0.95, 0.3091], ["C", 0.75, 0.25, 0.3091], ["C", 0.05, 0.35, 0.3091], ["C", 0.95, 0.65, 0.3091], ["C", 0.25, 0.75, 0.3091], ["Si", 0.0, 0.0, 0.2747], ["Si", 0.3, 0.1, 0.2747], ["Si", 0.2, 0.4, 0.2747], ["Si", 0.5, 0.5, 0.2747], ["Si", 0.4, 0.8, 0.2747], ["Si", 0.7, 0.9, 0.2747], ["Si", 0.6, 0.2, 0.2747], ["Si", 0.9, 0.3, 0.2747], ["Si", 0.8, 0.6, 0.2747], ["Si", 0.1, 0.7, 0.2747], ["C", 0.25, 0.25, 0.2404], ["C", 0.35, 0.95, 0.2404], ["C", 0.45, 0.65, 0.2404], ["C", 0.55, 0.35, 0.2404], ["C", 0.65, 0.05, 0.2404], ["C", 0.75, 0.75, 0.2404], ["C", 0.85, 0.45, 0.2404], ["C", 0.95, 0.15, 0.2404], ["C", 0.05, 0.85, 0.2404], ["C", 0.15, 0.55, 0.2404], ["Si", 0.1, 0.2, 0.206], ["Si", 0.2, 0.9, 0.206], ["Si", 0.3, 0.6, 0.206], ["Si", 0.4, 0.3, 0.206], ["Si", 0.5, 1.0, 0.206], ["Si", 0.6, 0.7, 0.206], ["Si", 0.7, 0.4, 0.206], ["Si", 0.8, 0.1, 0.206], ["Si", 0.9, 0.8, 0.206], ["Si", 1.0, 0.5, 0.206], ["C", 0.15, 0.05, 0.1717], ["C", 0.45, 0.15, 0.1717], ["C", 0.35, 0.45, 0.1717], ["C", 0.65, 0.55, 0.1717], ["C", 0.55, 0.85, 0.1717], ["C", 0.85, 0.95, 0.1717], ["C", 0.75, 0.25, 0.1717], ["C", 0.05, 0.35, 0.1717], ["C", 0.95, 0.65, 0.1717], ["C", 0.25, 0.75, 0.1717], ["Si", 0.0, 0.0, 0.1374], ["Si", 0.3, 0.1, 0.1374], ["Si", 0.2, 0.4, 0.1374], ["Si", 0.5, 0.5, 0.1374], ["Si", 0.4, 0.8, 0.1374], ["Si", 0.7, 0.9, 0.1374], ["Si", 0.6, 0.2, 0.1374], ["Si", 0.9, 0.3, 0.1374], ["Si", 0.8, 0.6, 0.1374], ["Si", 0.1, 0.7, 0.1374], ["C", 0.25, 0.25, 0.103], ["C", 0.35, 0.95, 0.103], ["C", 0.45, 0.65, 0.103], ["C", 0.55, 0.35, 0.103], ["C", 0.65, 0.05, 0.103], ["C", 0.75, 0.75, 0.103], ["C", 0.85, 0.45, 0.103], ["C", 0.95, 0.15, 0.103], ["C", 0.05, 0.85, 0.103], ["C", 0.15, 0.55, 0.103], ["Si", 0.0947, 0.1994, 0.0672], ["Si", 0.1997, 0.9005, 0.0691], ["Si", 0.3049, 0.6007, 0.0679], ["Si", 0.4017, 0.3018, 0.0689], ["Si", 0.4985, 0.9981, 0.069], ["Si", 0.5955, 0.6996, 0.0677], ["Si", 0.7012, 0.3994, 0.0688], ["Si", 0.8057, 0.1005, 0.0671], ["Si", 0.9015, 0.8013, 0.069], ["Si", 0.9981, 0.4967, 0.0687], ["C", 0.1472, 0.048, 0.0336], ["C", 0.4505, 0.1496, 0.0362], ["C", 0.3565, 0.4512, 0.0319], ["C", 0.6494, 0.5489, 0.0346], ["C", 0.543, 0.8497, 0.0319], ["C", 0.8576, 0.9487, 0.0315], ["C", 0.754, 0.2521, 0.0334], ["C", 0.0435, 0.3492, 0.0311], ["C", 0.9488, 0.6489, 0.0364], ["C", 0.2525, 0.752, 0.035], ["Si", 0.0182, 0.9716, 0.9943], ["Si", 0.2967, 0.114, 0.0035], ["Si", 0.2005, 0.3996, 0.0014], ["Si", 0.5183, 0.4795, 0.9965], ["Si", 0.3819, 0.8254, 0.9953], ["Si", 0.6995, 0.899, 0.0017], ["Si", 0.6055, 0.1853, 0.0037], ["Si", 0.8833, 0.3232, 0.9923], ["Si", 0.7958, 0.6132, 0.0025], ["Si", 0.1044, 0.684, 0.0055], ["O", 0.9203, 0.348, 0.4619], ["Nd", 0.5213, 0.0409, 0.8487], ["Nd", 0.3582, 0.4295, 0.5108], ["O", 0.0485, 0.7035, 0.5483], ["O", 0.0223, 0.2076, 0.8583], ["O", 0.7457, 0.6862, 0.7501], ["O", 0.6588, 0.8257, 0.6418], ["O", 0.0235, 0.0416, 0.9491], ["O", 0.8659, 0.0392, 0.7276], ["Nd", 0.1784, 0.7083, 0.9033], ["O", 0.881, 0.3019, 0.5502], ["O", 0.1514, 0.5459, 0.9767], ["Nd", 0.8343, 0.0387, 0.8949], ["Nd", 0.6175, 0.3278, 0.6145], ["Nd", 0.6077, 0.0582, 0.514], ["Nd", 0.316, 0.6187, 0.6558], ["O", 0.1343, 0.0476, 0.5613], ["Nd", 0.4958, 0.9893, 0.6589], ["O", 0.4131, 0.1997, 0.6374], ["O", 0.0317, 0.0904, 0.6515], ["O", 0.5249, 0.8272, 0.8102], ["O", 0.348, 0.8186, 0.6192], ["O", 0.1851, 0.6278, 0.8059], ["Nd", 0.659, 0.4873, 0.7833], ["O", 0.4642, 0.9168, 0.5396], ["Nd", 0.5256, 0.7156, 0.8909], ["O", 0.1592, 0.4534, 0.6352], ["O", 0.7551, 0.6263, 0.4621], ["Nd", 0.1953, 0.2181, 0.6131], ["O", 0.7724, 0.0161, 0.8183], ["Nd", 0.7504, 0.6124, 0.6772], ["O", 0.5604, 0.465, 0.4578], ["Nd", 0.2996, 0.8211, 0.7838], ["O", 0.6397, 0.9157, 0.8967], ["O", 0.7553, 0.9236, 0.5523], ["Nd", 0.0476, 0.1963, 0.5098], ["O", 0.8439, 0.483, 0.9742], ["Nd", 0.3345, 0.1997, 0.7495], ["O", 0.0506, 0.8612, 0.7709], ["Nd", 0.8764, 0.7827, 0.5058], ["Nd", 0.5095, 0.369, 0.9002], ["O", 0.3544, 0.2134, 0.8766], ["Nd", 0.8498, 0.9577, 0.6186], ["O", 0.2604, 0.0587, 0.8012], ["O", 0.5531, 0.3175, 0.9763], ["Nd", 0.9651, 0.6886, 0.8147], ["O", 0.73, 0.945, 0.4605], ["O", 0.6546, 0.0452, 0.9774], ["Nd", 0.2444, 0.8387, 0.5546], ["Nd", 0.9997, 0.0829, 0.7923], ["O", 0.5391, 0.5489, 0.6385], ["O", 0.7493, 0.7559, 0.9766], ["O", 0.4877, 0.0201, 0.7298], ["O", 0.0225, 0.875, 0.8683], ["O", 0.676, 0.2156, 0.8777], ["O", 0.7208, 0.4006, 0.7195], ["Nd", 0.8608, 0.3928, 0.8786], ["O", 0.3381, 0.4785, 0.4317], ["O", 0.8712, 0.4611, 0.8086], ["O", 0.705, 0.1269, 0.6428], ["O", 0.5519, 0.2962, 0.5393], ["Nd", 0.6859, 0.9122, 0.7598], ["O", 0.9809, 0.97, 0.4665], ["O", 0.0986, 0.2254, 0.7404], ["O", 0.9809, 0.6625, 0.4366], ["O", 0.177, 0.3461, 0.5505], ["O", 0.8317, 0.4278, 0.6375], ["O", 0.5363, 0.5505, 0.9518], ["O", 0.3416, 0.5398, 0.8809], ["O", 0.3304, 0.8737, 0.8736], ["O", 0.2518, 0.7514, 0.4348], ["O", 0.062, 0.8114, 0.9749], ["Nd", 0.7354, 0.4255, 0.5053], ["O", 0.6528, 0.5243, 0.865], ["Nd", 0.1862, 0.0596, 0.8898], ["O", 0.3851, 0.62, 0.5466], ["O", 0.4512, 0.1487, 0.4361], ["O", 0.0372, 0.5474, 0.8761], ["Nd", 0.2172, 0.4155, 0.8354], ["Nd", 0.0634, 0.8982, 0.6996], ["O", 0.7609, 0.6029, 0.5522], ["O", 0.1732, 0.3285, 0.4595], ["O", 0.7182, 0.2349, 0.4366], ["Nd", 0.9883, 0.4975, 0.5844], ["O", 0.2736, 0.7753, 0.7097], ["O", 0.4209, 0.3619, 0.7917], ["O", 0.3711, 0.7415, 0.9529], ["O", 0.8744, 0.2501, 0.9477], ["Nd", 0.5723, 0.7299, 0.5774], ["O", 0.251, 0.2557, 0.9762], ["Nd", 0.8907, 0.249, 0.6946], ["O", 0.1844, 0.0568, 0.4363], ["O", 0.9392, 0.7649, 0.6577], ["O", 0.3402, 0.9825, 0.9748], ["O", 0.5203, 0.8417, 0.4357]]}, "definitions": "The barrier for holes is the channel's valence edge less the insulator's, and that for electrons is the insulator's conduction edge less the channel's. By our own rule, the glass's valence edge passes over one filled level for every 20 anions, which in oxides usually puts it 0.2 to 0.7 eV under the highest, and with nitrogen can put it further. Its conduction edge passes over up to as many empty levels that are spread over fewer than ten atoms.", "notes_on_the_results": {"caveats": ["Half or more of this design's stacks partly crystallised, so its mean barriers aren't those of a wholly amorphous insulator."]}, "run_times": ["r²SCAN and HSE06 on the channel's crystal in our DFT code (8 atoms): 9 s on 16 vCPUs (AMD EPYC).", "melt, quench and vibrations of the glass with PET-MAD, 6 runs (95 atoms): 1,860 to 2,078 s each on 4 vCPUs (AMD EPYC).", "r²SCAN relaxation of the glass in our DFT code, 6 runs (95 atoms): 143 to 691 s each on 16 vCPUs (AMD EPYC, Intel Xeon).", "levels of the glass in our DFT code, once with HSE06 and twice with dielectric-dependent PBE0, 6 runs (95 atoms): 255 to 420 s each on 16 vCPUs (AMD EPYC, Intel Xeon).", "melt and quench of the insulator on the channel with PET-MAD, 10 runs (225 atoms): 916 to 1,256 s each on 16 vCPUs (AMD EPYC).", "r²SCAN relaxation of the stack in our DFT code, 10 runs (225 atoms): 116 to 442 s each on 16 vCPUs (AMD EPYC, Intel Xeon)."]}